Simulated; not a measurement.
{"formula": "Na2CrTi2Se6", "space_group": "P-1", "property": "electric field gradients and quadrupole couplings", "method": {"name": "r²SCAN", "program": "dft", "known_error": "In our tests on 74 crystals, none a known magnet or with a U, 83 quadrupole couplings lay typically 10% from the measured ones, but small ones can be far off, and in four salts with nearly degenerate d orbitals Fe's Mössbauer splittings were mostly 1.6 to 3 times too large."}, "notes": ["The gradients are for atoms at rest. Vzz is the tensor's principal value of largest size. A coupling is the size of eQVzz/h, for the isotope's tabulated quadrupole moment Q (Stone, IAEA, INDC(NDS)-0833, 2021). A site's number counts its element's sites in the structure's order.", "The gradients are those of the magnetic state, whose order, uneven filling of the orbitals or slight distortion can give a site a gradient or an asymmetry that the structure's symmetry forbids. Where it makes a site's atoms differ, the largest is given. An NQR line leaves out the hyperfine field of that order, which would split it.", "The remaining notes are on the crystal's structure and ground state.", "r²SCAN can choose the wrong magnetic order, or give one to a crystal that really has none."], "caution": "Some of these results are doubtful; see the notes after them.", "values": {"sites": {"Na": {"Vzz_1e21_V_per_m2": -0.39, "asymmetry": 0.44, "Vzz_axis": "at 39° to its shortest bond (to Se)", "isotope": "23Na", "quadrupole_coupling_size_MHz": 0.979, "highest_NQR_line_MHz": 0.505}, "Cr": {"Vzz_1e21_V_per_m2": 1.81, "asymmetry": 0.65, "isotope": "53Cr", "quadrupole_coupling_size_MHz": 6.58, "highest_NQR_line_MHz": 3.51}, "Ti": {"Vzz_1e21_V_per_m2": 2.1, "asymmetry": 0.86, "isotope": "49Ti", "quadrupole_coupling_size_MHz": 12.5, "highest_NQR_line_MHz": 2.47}, "Se1": {"Vzz_1e21_V_per_m2": 5.41, "asymmetry": 0.45}, "Se2": {"Vzz_1e21_V_per_m2": 6.8, "asymmetry": 0.54}, "Se3": {"Vzz_1e21_V_per_m2": 5.15, "asymmetry": 0.55}}}, "structure": {"cell": {"a": 6.34, "b": 6.379, "c": 7.377, "alpha": 72.56, "beta": 82.29, "gamma": 60.4}, "sites": [["Na", "2i", 0.3287, 0.8255, 0.4984], ["Cr", "1a", 0, 0, 0], ["Ti", "2i", 0.3474, 0.3064, 0.0005], ["Se", "2i", 0.0024, 0.2603, 0.2024], ["Se", "2i", 0.3182, 0.0801, 0.7808], ["Se", "2i", 0.3329, 0.5965, 0.2024]], "relaxed_in": "r²SCAN", "starting_structure": "a calculated one from the Alexandria database"}, "ground_state": {"method": "r²SCAN", "program": "dft", "energy_above_hull_meV_per_atom": 9, "magnetic_order": "ferromagnetic", "kind_of_order_is_decided_in_this_method": false}, "notes_on_the_results": {"notes": ["Where the asymmetry is near 1, Vzz's sign and axis say little.", "The remaining notes are on the crystal's structure and ground state.", "The crystal's relaxation began in space group C2/m with 11 atoms in the primitive cell, and didn't keep that symmetry.", "The magnetic order is undecided, since an order that lay near or below parallel spins in rougher runs has no final run on this structure.", "Without a U, the gap in r²SCAN of a compound with moments on an open d shell can be several times too narrow."]}, "run_times": {"this_property": ["r²SCAN single point with electric field gradients (22 atoms, 144 k-points, spin-polarised): 2.5 min on 16 vCPUs (Intel Xeon)."]}}